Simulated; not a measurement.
{"formula": "Mg6CrVO8", "space_group": "P4/mmm", "property": "magnetic moments under pressure", "method": {"name": "r²SCAN+U (U = 1 eV on Cr and 1 eV on V), from cells of slightly less and more volume with the shape and atoms relaxed, at 0 K", "program": "dft", "known_error": "In our tests of r²SCAN on three strongly magnetic metals, the net moment's fall with pressure was within 12% of the measured one in two of them, but three times too small in YFe₂, and in 29 crystals whose d ln m/d ln V was 1 or more, another meta-GGA found no magnetic order in half, and typically differed by a factor of two in the rest."}, "notes": ["The remaining notes are on the crystal's structure and ground state.", "r²SCAN+U can choose the wrong magnetic order, or give one to a crystal that really has none."], "caution": "The crystal's structure or ground state is in some doubt; see the notes after the results.", "values": {"log_moment_slope_with_log_volume": null, "hydrostatic_bulk_modulus_GPa": null}, "structure": {"cell": {"a": 4.254, "c": 8.456}, "sites": [["Mg", "1a", 0, 0, 0], ["Mg", "1c", 0.5, 0.5, 0], ["Mg", "4i", 0, 0.5, 0.2488], ["Cr", "1b", 0, 0, 0.5], ["V", "1d", 0.5, 0.5, 0.5], ["O", "2e", 0, 0.5, 0.5], ["O", "2f", 0, 0.5, 0], ["O", "2g", 0, 0, 0.2459], ["O", "2h", 0.5, 0.5, 0.2454]], "relaxed_in": "r²SCAN+U (U = 1 eV on Cr and 1 eV on V)", "starting_structure": "a calculated one from the Materials Project"}, "ground_state": {"method": "r²SCAN+U", "program": "dft", "energy_above_hull_meV_per_atom": 79, "magnetic_order": "ferrimagnetic", "kind_of_order_is_decided_in_this_method": false}, "notes_on_the_results": {"notes": ["Under pressure the cell has a strain that costs next to nothing, so no slope is given.", "The remaining notes are on the crystal's structure and ground state.", "The lowest calculated mixture of competing phases rests on the fitted energy of Cr, with which that metal's compounds are usually off by 0.1 eV for each of its atoms, and seldom by over 0.3. Alloys and other metal-rich compounds of Cr are left out in r²SCAN+U, and one of them might lower the mixture.", "The magnetic order is undecided, since the lowest states are too close to rank with confidence.", "The Cr ions lie on a symmetry axis and, by a rough count from the net moment, may have their d level partly filled, and no run started from a Jahn–Teller distortion that alternates from ion to ion. So r²SCAN+U could have missed a gap that needs such a distortion, or an order of the orbitals or charges.", "The crystal comes out as a metal with its U, which suits insulators: a U favours moments, and an order of charges or orbitals that would open a gap can be missed."]}, "run_times": {"this_property": ["r²SCAN+U relaxation in a fixed cell, 3 runs (16 atoms, 576 k-points, spin-polarised, 5 steps): 48 to 80 s each on 16 vCPUs (Intel Xeon), summing to 3.0 min."]}}